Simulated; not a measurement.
{"material": "amorphous SiO₂/largely crystalline HfO₂ with an oxide layer of 75% Sc and 25% In", "family": "dipole layers between amorphous silica and largely crystalline hafnia", "design": {"dopant": "Sc", "codopant": "In", "share": 25}, "added_cations_1e14_per_cm2": {"In": 1.81, "Sc": 5.44}, "method": "Learned potentials made this structure. NEP89 quenched the two films, and PET-MAD relaxed them, and then, with every mass set to 25 u, melted the middle of the stack at 5000 K, held it at 3200 K for 4.5 ps, cooled it to 1400 K in 9 ps and then to 100 K, and relaxed it. r²SCAN at 500 eV (PAW, Γ point, dipole correction) then relaxed it for up to 12 steps, towards 0.12 eV/Å. Atoms tagged 0 stayed where the potentials put them, and those tagged 2 moved as one body. The undoped stacks' and crystalline oxides' values were calculated beforehand in the DFT code, with the same PAW files. A threshold shift is the vacuum step of a blank, which is the same stack with a layer of HfO₂, less this stack's.", "check_against_measurements": "This method missed its check: for six elements, differences between mean shifts were 0.32 V off, where 0.25 was allowed and predicting no change gives 0.44. That supports a large change's direction, and not its size. The other quantities are unchecked. No measured shift was compared for In. Measured with Sc alone, in other stacks: −0.05 V for a whole film of its oxide, with fixed charge taken out (Adachi et al., ECS Transactions 11(4), 157, 2007).", "limits": "There is no silicon channel, gate metal or fixed charge, and the layer was put at the interface by hand. The potentials have no explicit long-range electrostatics. PET-MAD's energies favour large dipoles more than r²SCAN's do, so it probably exaggerates differences between layers. The slab's free faces can set its gap. The melt's height is fixed by an assumed volume for each oxide, which the added thickness mostly repeats.", "note": "This is one small glass. Its step scatters from glass to glass by 0.6 to 1.2 V, depending on the layer, so only the mean of many is a prediction. A state's shares are as the DFT code divides it among the atoms, and another division would give other shares.", "zero_of_the_shifts": "The blank only adds HfO₂ to HfO₂, which should shift nothing, yet its vacuum step lies 0.26 ± 0.05 V from that of the stack with no layer, for an unknown cause. So the zero of these shifts is unsure by about that much, and those from the blank were mostly more negative than the measured ones. This layer's mean shift is negative from the blank and positive from the stack with no layer, so the calculation doesn't show which way it moves a threshold.", "threshold_shift_of_all_cells_V": {"mean": -0.006, "standard_error": 0.071, "cells": 124, "mean_from_the_stack_with_no_layer": 0.261}, "r2SCAN": {"vacuum_step_hafnia_less_silica_eV": -3.416, "slab_gap_eV": 0.389, "highest_filled_state_shares": {"Si": 0.06, "O": 0.94, "Hf": 0.0, "Sc": 0.0, "In": 0.0}, "lowest_empty_state_shares": {"Si": 0.03, "O": 0.48, "Hf": 0.15, "Sc": 0.09, "In": 0.25}, "threshold_shift_V": 1.334, "largest_force_left_eV_per_angstrom": 0.094, "dopants": {"In": {"effective_coordination_number": 5.8, "oxygen_bond_angstrom": 2.182, "share_of_its_oxygens_on_Si": 0.33, "share_of_its_oxygens_on_Hf": 0.83}, "Sc": {"effective_coordination_number": 4.77, "oxygen_bond_angstrom": 2.074, "share_of_its_oxygens_on_Si": 0.45, "share_of_its_oxygens_on_Hf": 0.5}}, "Si_O_Si_bridges": 42, "oxygens_on_one_Si": 12, "O_O_bonds": 0}, "structure_from_the_learned_potentials": {"cell_angstrom": [10.5, 10.5, 29.0], "elements": "Si Si Si O O Si O Si O O O O O Si O Si O Si O O O Si O O Si O O O O O Si Si Si O Si Si O Si O O O O Si O Si O O O O O Si Si O O O Si Si O O O Si O O Si O O O O O O O O Hf O O O Hf O O O O O O O O O O O Hf Hf O O O O Hf O Hf Hf Hf Hf Hf O O O O Hf O Hf O Hf Hf O O O O Hf O O Hf O Hf Hf Hf O O Hf Hf O Hf Hf O O O O Hf O O O O O O O O O Sc O In Sc Sc O O O O O Sc O O O In Sc Sc O O O", "tags": "10000010011110101010001000001111110011000001101000111111111011110110100012221221221222211111122111212121121212221121112221122111221221211122122111111111111111111111", "positions_angstrom": [[4.439, 5.476, 11.903], [4.351, 6.326, 8.979], [2.448, 8.462, 8.13], [2.838, 4.144, 6.29], [7.627, 9.33, 5.432], [5.653, 1.527, 7.879], [5.138, 0.773, 9.189], [7.677, 0.293, 6.127], [6.146, 0.677, 6.56], [7.52, 4.528, 15.064], [7.332, 7.792, 12.512], [3.944, 6.251, 10.558], [6.009, 9.896, 13.418], [7.079, 5.138, 6.232], [10.022, 7.672, 13.812], [1.261, 4.443, 6.54], [3.738, 4.03, 12.038], [0.442, 7.311, 6.481], [4.431, 9.734, 11.113], [1.574, 8.473, 6.747], [0.241, 3.421, 5.739], [9.214, 2.897, 6.055], [8.538, 5.496, 12.799], [8.537, 1.519, 5.396], [8.112, 7.9, 6.062], [5.745, 7.101, 8.821], [7.882, 7.853, 7.683], [10.353, 6.924, 7.932], [9.297, 4.713, 9.48], [7.927, 10.306, 11.653], [0.653, 7.952, 10.62], [9.417, 10.464, 10.929], [7.492, 6.291, 11.809], [0.55, 6.366, 10.326], [7.291, 6.694, 8.672], [4.309, 4.074, 6.968], [7.425, 7.883, 15.336], [8.983, 8.261, 14.934], [3.362, 9.729, 8.478], [4.557, 2.524, 7.281], [8.149, 4.062, 5.671], [8.451, 0.153, 7.544], [8.473, 1.536, 8.413], [9.821, 8.907, 10.614], [3.82, 0.102, 9.795], [7.405, 5.312, 7.824], [1.576, 8.562, 9.484], [3.285, 7.091, 8.044], [7.002, 2.208, 8.483], [9.685, 7.836, 5.628], [7.466, 9.356, 12.831], [8.865, 4.468, 14.069], [7.808, 6.629, 10.247], [4.079, 6.41, 13.224], [9.139, 2.97, 13.572], [1.005, 8.369, 13.636], [4.51, 10.075, 12.674], [9.158, 1.044, 9.782], [8.503, 9.686, 14.138], [4.376, 4.826, 8.403], [3.706, 7.56, 14.26], [6.08, 5.479, 11.905], [3.614, 9.054, 13.583], [0.018, 5.558, 8.958], [0.984, 4.418, 8.159], [2.84, 1.192, 10.474], [3.879, 1.01, 13.102], [9.368, 2.627, 7.653], [10.453, 0.595, 11.966], [7.318, 6.586, 5.498], [1.026, 5.926, 5.902], [5.529, 4.662, 6.043], [1.137, 9.935, 19.434], [3.778, 6.341, 21.782], [6.265, 1.094, 23.541], [3.778, 9.84, 21.783], [6.337, 2.815, 19.426], [6.308, 6.341, 21.584], [1.06, 6.337, 21.605], [5.119, 4.581, 19.774], [6.264, 4.592, 23.538], [3.466, 1.087, 23.602], [5.14, 1.033, 19.83], [8.705, 8.088, 23.604], [1.02, 4.587, 23.561], [6.265, 8.097, 23.534], [9.035, 2.834, 21.789], [7.086, 1.126, 15.967], [6.202, 9.84, 15.949], [3.783, 8.106, 18.399], [5.136, 8.092, 19.946], [10.374, 4.609, 19.983], [7.751, 6.126, 17.739], [6.307, 9.848, 21.58], [2.317, 6.338, 23.184], [7.652, 4.54, 19.793], [1.28, 6.332, 19.489], [9.037, 4.576, 18.366], [10.152, 1.085, 22.084], [8.825, 1.037, 17.429], [7.558, 9.839, 23.169], [2.436, 8.029, 19.84], [1.062, 9.839, 21.603], [2.148, 4.522, 16.362], [10.165, 10.104, 18.076], [2.317, 2.836, 23.184], [7.648, 1.116, 19.258], [10.15, 4.585, 22.087], [7.608, 8.083, 19.578], [7.558, 6.338, 23.171], [2.317, 9.838, 23.185], [9.034, 9.836, 21.787], [10.464, 8.043, 19.836], [2.361, 4.443, 19.204], [6.31, 2.837, 21.581], [1.1, 2.799, 19.543], [1.378, 8.147, 12.092], [5.232, 9.68, 17.863], [7.558, 2.835, 23.17], [3.465, 8.088, 23.6], [4.896, 4.59, 22.065], [3.755, 4.787, 17.68], [6.479, 6.297, 19.484], [1.062, 2.832, 21.602], [3.78, 2.839, 21.785], [6.584, 9.869, 19.453], [3.801, 0.92, 17.832], [5.09, 6.458, 17.93], [4.895, 8.092, 22.063], [4.897, 1.09, 22.064], [9.939, 1.456, 15.822], [1.021, 8.089, 23.561], [8.704, 4.585, 23.602], [2.538, 6.611, 17.702], [10.151, 8.088, 22.086], [4.456, 0.331, 15.823], [10.498, 1.124, 20.048], [7.692, 9.707, 17.438], [1.021, 1.09, 23.561], [8.707, 1.084, 23.603], [10.348, 2.968, 17.9], [9.035, 6.337, 21.792], [3.464, 4.589, 23.599], [2.604, 9.684, 17.898], [2.733, 2.342, 12.055], [4.935, 2.724, 17.796], [9.132, 8.124, 18.145], [6.403, 3.064, 16.08], [0.942, 6.147, 16.101], [2.392, 1.687, 16.534], [2.055, 7.398, 14.617], [7.669, 3.114, 17.642], [1.514, 2.128, 13.968], [9.913, 8.002, 16.22], [10.081, 1.226, 13.77], [4.733, 7.72, 15.509], [1.066, 9.854, 14.268], [10.452, 6.069, 17.906], [6.365, 6.21, 16.003], [2.644, 0.583, 14.808], [0.926, 2.931, 15.903], [5.056, 4.597, 16.068], [10.162, 4.875, 15.087], [2.408, 1.293, 19.279]]}, "structure_after_r2SCAN": {"cell_angstrom": [10.5, 10.5, 29.0], "elements": "Si Si Si O O Si O Si O O O O O Si O Si O Si O O O Si O O Si O O O O O Si Si Si O Si Si O Si O O O O Si O Si O O O O O Si Si O O O Si Si O O O Si O O Si O O O O O O O O Hf O O O Hf O O O O O O O O O O O Hf Hf O O O O Hf O Hf Hf Hf Hf Hf O O O O Hf O Hf O Hf Hf O O O O Hf O O Hf O Hf Hf Hf O O Hf Hf O Hf Hf O O O O Hf O O O O O O O O O Sc O In Sc Sc O O O O O Sc O O O In Sc Sc O O O", "tags": "10000010011110101010001000001111110011000001101000111111111011110110100012221221221222211111122111212121121212221121112221122111221221211122122111111111111111111111", "positions_angstrom": [[4.317, 5.424, 11.847], [4.351, 6.326, 8.979], [2.448, 8.462, 8.13], [2.838, 4.144, 6.29], [7.627, 9.33, 5.432], [5.653, 1.527, 7.879], [5.126, 0.801, 9.204], [7.677, 0.293, 6.127], [6.146, 0.677, 6.56], [7.217, 4.358, 14.842], [7.08, 7.669, 12.473], [3.882, 6.264, 10.54], [5.795, 9.836, 13.291], [7.079, 5.138, 6.232], [9.788, 7.582, 13.577], [1.261, 4.443, 6.54], [3.568, 4.007, 12.008], [0.442, 7.311, 6.481], [4.304, 9.713, 11.025], [1.574, 8.473, 6.747], [0.241, 3.421, 5.739], [9.214, 2.897, 6.055], [8.376, 5.401, 12.71], [8.537, 1.519, 5.396], [8.112, 7.9, 6.062], [5.745, 7.101, 8.821], [7.882, 7.853, 7.683], [10.353, 6.924, 7.932], [9.246, 4.746, 9.516], [7.735, 10.115, 11.44], [0.581, 7.888, 10.472], [9.266, 10.261, 10.77], [7.337, 6.19, 11.722], [0.658, 6.309, 10.259], [7.291, 6.694, 8.672], [4.309, 4.074, 6.968], [7.137, 7.747, 15.115], [8.699, 8.11, 14.685], [3.362, 9.729, 8.478], [4.557, 2.524, 7.281], [8.149, 4.062, 5.671], [8.451, 0.153, 7.544], [8.473, 1.536, 8.413], [9.674, 8.737, 10.381], [3.774, 0.14, 9.732], [7.405, 5.312, 7.824], [1.544, 8.621, 9.45], [3.285, 7.091, 8.044], [7.002, 2.208, 8.483], [9.685, 7.836, 5.628], [7.226, 9.247, 12.655], [8.584, 4.282, 13.883], [7.725, 6.66, 10.251], [3.985, 6.367, 13.18], [8.816, 2.785, 13.377], [0.757, 8.315, 13.474], [4.292, 10.059, 12.568], [9.121, 1.01, 9.787], [8.253, 9.574, 13.967], [4.376, 4.826, 8.403], [3.45, 7.532, 14.118], [5.949, 5.342, 11.848], [3.383, 9.022, 13.444], [-0.04, 5.5, 8.952], [0.984, 4.418, 8.159], [2.764, 1.227, 10.369], [3.644, 0.984, 12.976], [9.368, 2.627, 7.653], [10.283, 0.251, 11.898], [7.318, 6.586, 5.498], [1.026, 5.926, 5.902], [5.529, 4.662, 6.043], [0.8, 9.776, 19.086], [3.379, 6.174, 21.438], [5.866, 0.928, 23.197], [3.379, 9.673, 21.44], [5.991, 2.676, 19.1], [5.908, 6.174, 21.24], [0.661, 6.17, 21.261], [4.747, 4.42, 19.484], [5.865, 4.425, 23.194], [3.067, 0.92, 23.258], [4.752, 0.891, 19.502], [8.306, 7.922, 23.26], [0.621, 4.42, 23.217], [5.866, 7.93, 23.19], [8.636, 2.667, 21.446], [6.806, 0.978, 15.727], [5.894, 9.694, 15.693], [3.442, 7.95, 18.022], [4.744, 7.926, 19.612], [9.996, 4.435, 19.66], [7.421, 6.008, 17.443], [5.908, 9.681, 21.236], [1.918, 6.171, 22.841], [7.288, 4.393, 19.472], [0.94, 6.158, 19.153], [8.683, 4.424, 18.034], [9.753, 0.919, 21.74], [8.507, 0.894, 17.154], [7.159, 9.672, 22.825], [2.06, 7.886, 19.461], [0.663, 9.672, 21.26], [1.849, 4.387, 16.024], [9.836, 9.911, 17.754], [1.918, 2.67, 22.84], [7.266, 0.969, 18.97], [9.75, 4.419, 21.743], [7.232, 7.922, 19.301], [7.159, 6.172, 22.827], [1.918, 9.671, 22.841], [8.635, 9.67, 21.444], [10.08, 7.852, 19.527], [1.992, 4.262, 18.863], [5.91, 2.67, 21.238], [0.733, 2.627, 19.207], [1.226, 8.163, 11.971], [4.9, 9.535, 17.582], [7.158, 2.668, 22.827], [3.066, 7.921, 23.257], [4.497, 4.424, 21.721], [3.422, 4.599, 17.338], [6.113, 6.14, 19.163], [0.663, 2.665, 21.258], [3.381, 2.672, 21.442], [6.234, 9.708, 19.144], [3.48, 0.782, 17.586], [4.741, 6.259, 17.63], [4.496, 7.925, 21.719], [4.498, 0.923, 21.72], [9.645, 1.285, 15.592], [0.622, 7.922, 23.218], [8.305, 4.418, 23.258], [2.195, 6.444, 17.375], [9.752, 7.921, 21.743], [4.18, 0.283, 15.602], [10.09, 0.969, 19.696], [7.366, 9.541, 17.177], [0.622, 0.923, 23.218], [8.308, 0.918, 23.259], [9.981, 2.819, 17.59], [8.636, 6.171, 21.448], [3.065, 4.423, 23.256], [2.28, 9.554, 17.558], [2.513, 2.353, 11.914], [4.598, 2.611, 17.492], [8.764, 7.947, 17.853], [6.058, 2.886, 15.768], [0.644, 6.013, 15.814], [2.078, 1.62, 16.327], [1.811, 7.312, 14.428], [7.311, 2.969, 17.35], [1.214, 2.02, 13.751], [9.611, 7.799, 15.97], [9.789, 1.055, 13.566], [4.417, 7.725, 15.419], [0.802, 9.746, 14.211], [10.131, 5.883, 17.598], [6.054, 6.06, 15.685], [2.357, 0.507, 14.617], [0.589, 2.827, 15.605], [4.733, 4.462, 15.738], [9.859, 4.65, 14.921], [2.03, 1.099, 19.015]]}, "run_times": ["melt and quench of 2 cells with the learned potential PET-MAD, 64 runs (164 atoms): 2,433 to 5,319 s each on 4 vCPUs (AMD EPYC, Intel Xeon).", "r²SCAN relaxation, 126 runs (164 atoms): 102 to 1,076 s each on 16 vCPUs (AMD EPYC, Intel Xeon).", "HSE06 single point, 4 runs (164 atoms): 652 to 1,494 s each on 16 vCPUs (AMD EPYC, Intel Xeon)."]}